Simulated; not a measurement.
{"formula": "CaCoNpO6", "space_group": "P-31c", "property": "Mössbauer parameters", "of": {"nucleus": "237Np"}, "method": {"name": "r²SCAN", "program": "dft", "known_error": "In our tests its isomer shifts missed 6 measured ones by 6 mm/s on average, of a range of 92."}, "notes": ["The isomer shift is against NpAl₂, from the density at the nucleus by a straight line that is fitted to the measured shifts of 6 sites. So few sites, of which only one is in a metal, make the known error itself unsure. The one of Np(VI) was missed by 16 mm/s when it was left out of the fit. We haven't compared this nucleus's calculated couplings with measured ones.", "Spin–orbit coupling is left out, which can move the gradients at and beside Np. In our tests it moved some heavy elements' by next to nothing, and Bi's in Bi₂Se₃ by over half.", "The remaining notes are on the crystal's structure and ground state.", "With spin–orbit coupling a gap in r²SCAN+U is usually too narrow, so it needn't be nearer the real one than the gap without."], "structure": {"cell": {"a": 5.127, "c": 10.168}, "sites": [["Ca", "2b", 0, 0, 0], ["Co", "2c", "1/3", "2/3", 0.25], ["Np", "2d", "2/3", "1/3", 0.25], ["O", "12i", 0.015, 0.368, 0.1445]], "relaxed_in": "r²SCAN+U (U = 2.3 eV on Co and 1 eV on Np)", "starting_structure": "a calculated one from the Alexandria database"}, "values": {"sites": {"Np": {"isomer_shift_mm_per_s": -81, "quadrupole_coupling_mm_per_s": null}}}, "ground_state": {"method": "r²SCAN+U", "program": "dft", "energy_above_hull_meV_per_atom": 112, "magnetic_order": "none"}, "notes_on_the_results": {"notes": ["The parameters are for atoms at rest. They are calculated with harder PAW data than usual. Velocities are for the γ ray of 59.54 keV. They are calculated without the U, on the structure that r²SCAN+U gave. The coupling is eQVzz, for the ground level's tabulated quadrupole moment Q of +3886 mb (Stone, IAEA, INDC(NDS)-0833, 2021).", "At Np the calculation gives a quadrupole coupling eQVzz of +60.31 mm/s, from Vzz = +30.8 along c and η = 0, with Vzz in 10²¹ V/m².", "No quadrupole coupling is given as a value, since the f shell may be partly filled, and this calculation can't be relied on for which of its orbitals are filled."]}, "run_times": {"this_property": ["r²SCAN single point, 2 runs (18 atoms): 17 s (48 k-points) and 42 s (256 k-points) on 4 vCPUs (Intel Xeon).", "r²SCAN single point with electric field gradients (18 atoms, 256 k-points, 800 eV cutoff): 72 s on 4 vCPUs (Intel Xeon).", "Together these used 8.7 vCPU-minutes."]}}